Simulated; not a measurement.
{"formula": "BaAgTeCl", "space_group": "P4/nmm", "property": "refractive index and optical absorption", "method": {"name": "r²SCAN+rVV10 by independent particles, moved to HSE06's gap, without excitons, local fields, phonons or spin–orbit coupling", "program": "dft", "known_error": "In our tests on 54 crystals with direct gaps over 1.2 eV, it missed the refractive index measured below the gap by 3% on average, while Abbe numbers were about a quarter too high, and absorption near the edge was often only half the measured."}, "notes": ["If p, d or f levels of Te form a band edge, spin–orbit coupling mixes them, which can brighten a weak or forbidden transition, though not one that parity forbids, and can shrink the spread between polarisations.", "The onsets share the error of HSE06's gap. In our tests on 80 compounds of Cu or Ag, HSE06 missed the measured gap by 0.35 eV on average, and was usually too narrow.", "The remaining notes are on the crystal's structure and ground state.", "r²SCAN+rVV10 puts Cu's and Ag's filled d levels too high, so such a compound's gap is typically 0.6 to 1.1 eV too narrow, and can close.", "With spin–orbit coupling a gap in r²SCAN+rVV10 is usually too narrow, so it needn't be nearer the real one than the gap without."], "caution": "Some of these results are doubtful; see the notes after them.", "values": {"refractive_index_at_long_wavelengths": 2.47, "electronic_permittivity": 6.08, "refractive_index_at_589_nm": 2.68, "refractive_index_at_589_nm_by_polarisation": {"across c": 2.75, "along c": 2.53}, "birefringence_at_long_wavelengths": 0.143, "birefringence_at_589_nm": 0.217, "abbe_number": null, "onset_of_direct_absorption_at_1_per_μm_eV": 2.79, "onset_above_band_gap_eV": 0.61, "onset_of_direct_absorption_at_10_per_μm_eV": 3.16, "direct_absorption_at_589_nm_per_μm": 0, "efficiency_of_an_ideal_solar_cell_0.5_μm_thick_by_direct_absorption_percent": 8.0}, "structure": {"origin_choice": 2, "cell": {"a": 4.784, "c": 9.999}, "sites": [["Ag", "2a", 0.75, 0.25, 0], ["Ba", "2c", 0.25, 0.25, 0.3074], ["Te", "2c", 0.25, 0.25, 0.8342], ["Cl", "2b", 0.75, 0.25, 0.5]], "relaxed_in": "r²SCAN+rVV10", "starting_structure": "a calculated one, made by putting other elements into a structure from the Materials Project or the Crystallography Open Database and relaxing it with the learned potential PET-OMat"}, "ground_state": {"method": "r²SCAN+rVV10", "program": "dft", "energy_above_hull_meV_per_atom": 2, "magnetic_order": "none"}, "notes_on_the_results": {"notes": ["Every transition is moved up by 0.49 eV, which makes the least direct gap 2.18 eV, as in HSE06. That is also its band gap.", "The transition across r²SCAN+rVV10's least direct gap, at Γ, is forbidden or nearly so: its Kane energy 2|p|²/m is under 0.01 eV. The first transition at that point whose mean Kane energy is 1 eV or more lies 0.62 eV higher.", "Direct absorption that is under 1 per μm, but can still matter in a thick piece, begins at the least direct gap of 2.18 eV.", "Some polarisation reaches 1 per μm at 2.78 eV, and at 2.92 eV all of them do, a spread of 0.14 eV. By axis, it is first reached at 2.78 eV across c and 2.92 eV along c.", "Up to 9 eV, the mean ε₂, smoothed by 0.1 eV, has peaks of 9.2 at 4.0 eV and 4.9 at 7.7 eV.", "The mean index rises by 0.2149 from 656 to 486 nm, for an Abbe number of 7.8, which doesn't count, since the crystal absorbs at or near those wavelengths.", "Sunlight (AM1.5G) offers 11.0 mA/cm² above the band gap of 2.18 eV, of which a film 500 nm thick on a mirror, with no reflection at its front, absorbs 4.7. With only the radiative loss of a perfect absorber with that gap, a film's efficiency would be 8.0%.", "Spin–orbit coupling, which is left out, narrows the least direct gap by 0.24 eV, and may move the onsets by as much. The absorption at 589 nm could then be much stronger."]}, "run_times": {"this_property": ["HSE06 single point with band energies (8 atoms, 75 k-points, bands at 1 k-point): 10 s on 16 vCPUs (AMD EPYC).", "r²SCAN+rVV10 single point with independent-particle optics (8 atoms, 64 k-points, 103 bands, k·p interpolation between the k-points): 64 s on 4 vCPUs (Intel Xeon).", "r²SCAN+rVV10 single point with independent-particle optics (8 atoms, 64 k-points, 1 k-point for the optics, 26 empty bands): 31 s on 4 vCPUs (Intel Xeon).", "Together these used 9.0 vCPU-minutes."]}}